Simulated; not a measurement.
{"series": "Guests making the same hops into vacancies of amorphous Ni₅₀Ta₅₀, in which only the guest changes", "guest": "Zr", "host": "amorphous Ni₅₀Ta₅₀", "what": "One Zr atom on a site of Ni or Ta, hopping into a vacancy of that site's element beside it. A real glass needn't diffuse by vacancies, which can close up, above all when it's warm.", "method": "Plane-wave PAW DFT in our DFT code, in neutral cells at the host's own lattice, with a Gaussian smearing of 0.1 eV and no vibrational terms. r²SCAN relaxed the atoms to about 0.025 eV/Å, and ran climbing-image elastic bands to 0.06, at the one k-point (¼, ¼, ¼) and without the program's default test that a top has only one unstable direction. Its energies are single points with a search for lower electronic states, on a shifted 2×2×2 mesh, with a smooth cutoff centred on 510 eV, and are extrapolated to no smearing. PBEsol and RPBE have the same structures, scaled to the host's volume in that functional, with no relaxation or search of their own, so a very low barrier can come out negative. They start from r²SCAN's state, or for a foreign guest from V to Ni afresh, with a moment on it.", "search": "The learned potential PET-MAD-S 1.6 tried 96 random vacancies, each with up to three of its nearest like atoms. 76 stayed open at both ends of a hop with a barrier, and each took its easiest such hop. r²SCAN ran 12 of them for the host's own atom, and these are among those that it confirmed. So they aren't a fair sample of all its sites, and probably favour that atom over a guest. A guest starts from that atom's band. The potential also relaxed three bowed paths for it, and r²SCAN ran the lowest that went another way, if that was about as low. Other neighbours' hops, and the vacancy's way back round the guest, weren't tried.", "definitions": "The substitution energy is that of exchanging a host atom for the guest, with both elements as reservoirs. It and the binding count from any lower state to which the host relaxed once its atom was put back (host_settled_by_eV). A vacancy's formation energy is against its own element too. The binding is positive where the guest makes the vacancy cheaper to form. The barrier is the path's top over its start. The activation over the host's own atom is the guest's barrier, less that atom's on the same hop and less the binding. An element's reference is its crystal, relaxed in each functional: hexagonal close-packed Zr; face-centred cubic Ni (μB an atom: 0.7 in r²SCAN, 0.6 in PBEsol, 0.7 in RPBE); body-centred cubic Ta. A rate is (kT/h) exp(−barrier/kT), with that prefactor assumed, for a guest that is already at the start. It ignores the hop back, and so is no rate of diffusion. Neighbours lie within 0.45 Å of the sum of the two covalent radii. Charges and volumes are Bader's, and are null where the program warned of unstable basins at or beside the guest, and for Be, whose charges proved erratic. Moments are Hirshfeld's, and in a host that is otherwise no magnet a small one on the cell alone may be an artefact. atoms_near lists those within 3.6 Å of the guest, by their x, y and z from it in Å. band is at the one k-point, and gives each image's distance of the guest from its start in Å, and its energy in eV. Of the other bands, an unfinished one was usually stopped as too high, so its top is no saddle, and one to no well ends under 0.05 eV below its top. band's_warnings are the program's own codes. estimated_change_at_a_relaxed_volume_eV comes from the pressures and the bulk modulus, and isn't included in any value.", "lab_check": "This missed its check. In 14 cases in glasses of metals alone, changes between guests in the main method's mean activation over the host's own atom were set against those in measured activation energies of diffusion (Hahn et al., 1987; Dörner and Mehrer, 1991; Sharma et al., 1994; Faupel et al., 2003). They were off by a mean of 0.28 eV, or 99% of their measured size, and 3 of the 6 over 0.3 eV had the right sign. No barrier, binding, substitution energy or vacancy's energy was checked by itself.", "known_errors": "Sites differ, and one guest's barriers in one host scatter by a median 60% of their mean. A missed path leaves a barrier too high. Twice as many bowed paths from another seed moved 48 barriers by a mean of 0.000 eV (0.0% of their mean size). Going from the one k-point to the mesh moved 1309 barriers of voids and vacancies by a mean of 0.05 eV (5% of their mean size), and a 3×3×3 mesh then moved 16 voids' barriers by a mean of 0.02 eV (1% of their mean size). VASP's r²SCAN, on the same structures, differed from 23 barriers by a mean of 0.005 eV (0.5% of their mean size). The test of a top's order left 13 voids' barriers unchanged, 12 of them in metallic glasses. Three more, in trial cells of nitrides, gave no comparison, as the repeat found a lower start. No larger cell was tried.", "the_host": {"cells": "3 periodic cells with no surface, chosen from four or five for a low energy and no strong Bragg peak, though so small a cell can be partly ordered or demixed. Learned potentials quenched them from the melt (NEP89, under 1 GPa, at about 2 and 8 K/ps). The learned PET-MAD-S 1.6 annealed each briefly and kept whichever of 450 or more local disturbances, swaps of unlike atoms among them, lowered it, and r²SCAN relaxed it to about zero stress. Such a glass can still settle further, and a deposited film can be more porous, less pure or crystalline.", "atoms_in_a_cell": {"Ni": 50, "Ta": 50}, "in_r²SCAN_without_spin": {"density_g_cm3": 13.91, "one_cell's_rough_bulk_modulus_GPa": 230, "states_at_the_Fermi_level_per_eV_and_atom": 0.83, "mean_Bader_charges_e": {"Ni": -0.81, "Ta": 0.81}}}, "over_the_hops": {"on_Ni_sites": {"substitution_energy_eV": {"count": 2, "mean": {"r²SCAN": 1.29, "PBEsol": 1.23, "RPBE": 1.17}, "r²SCAN's_range": [0.73, 1.85], "r²SCAN's_standard_error": 0.56, "methods'_agreement_beyond_0.05_eV": {"on_each_member's_sign": {"agree": 2, "disagree": 0}, "on_each_pair's_order": {"agree": 1, "disagree": 0}}}, "binding_to_the_vacancy_eV": {"count": 1, "mean": {"r²SCAN": 0.03, "PBEsol": 0.04, "RPBE": 0.08}, "methods'_agreement_beyond_0.05_eV": {"on_each_member's_sign": {"agree": 0, "disagree": 0, "too_close_to_tell": 1}}}, "barrier_eV": null, "activation_over_the_host's_own_atom_eV": null}, "on_Ta_sites": {"substitution_energy_eV": {"count": 2, "mean": {"r²SCAN": 0.22, "PBEsol": 0.15, "RPBE": 0.15}, "r²SCAN's_range": [0.16, 0.29], "r²SCAN's_standard_error": 0.06, "methods'_agreement_beyond_0.05_eV": {"on_each_member's_sign": {"agree": 2, "disagree": 0}, "on_each_pair's_order": {"agree": 1, "disagree": 0}}}, "binding_to_the_vacancy_eV": null, "barrier_eV": null, "activation_over_the_host's_own_atom_eV": null}}, "hops": [{"hop": 1, "cell": 1, "between_sites_of": "Ni", "no_barrier": "From both sites the guest relaxed to within 1 Å of one place, so it makes no hop between them.", "no_binding": "The guest's places with and without the vacancy are 1.0 Å apart, so the difference between two sites might count as binding.", "substitution_energy_eV": {"r²SCAN": 1.85, "PBEsol": 1.73, "RPBE": 1.66}, "barrier_of_the_host's_own_atom_eV": {"r²SCAN": 0.93, "PBEsol": 0.86, "RPBE": 0.83}, "vacancy's_formation_energy_with_no_guest_eV": {"r²SCAN": 1.58, "PBEsol": 1.68, "RPBE": 1.55}, "in_r²SCAN": {"with_no_vacancy": {"distance_from_the_site_Å": 0.4, "neighbours": {"Ni": {"count": 4, "shortest_Å": 2.44, "mean_Å": 2.81}, "Ta": {"count": 9, "shortest_Å": 2.62, "mean_Å": 2.93}}, "charge_e": 0.95, "volume_Å³": 13.7, "moment_μB": 0.0}, "at_the_start": {"neighbours": {"Ni": {"count": 2, "shortest_Å": 2.96, "mean_Å": 3.12}, "Ta": {"count": 12, "shortest_Å": 2.59, "mean_Å": 3.15}}, "charge_e": 0.81, "volume_Å³": 15.8, "moment_μB": 0.0, "atoms_near": "Ta 0.33 -2.33 1.09; Ta 0.42 1.26 -2.30; Ta -2.14 0.11 1.79; Ta -1.67 2.37 0.16; Ta 1.82 -1.31 -1.91; Ni -0.15 1.75 2.38; Ta 2.79 1.18 -0.66; Ta 2.19 0.56 2.28; Ta 1.29 2.99 0.46; Ni 0.15 -3.02 -1.28; Ta -2.41 -2.38 -0.35; Ta -2.92 0.05 -1.80; Ni 3.23 -1.17 0.51"}}}, {"hop": 2, "cell": 1, "between_sites_of": "Ni", "no_barrier": "From both sites the guest relaxed to within 1 Å of one place, so it makes no hop between them.", "doubts": ["Some of these results are doubtful; see the notes after them."], "substitution_energy_eV": {"r²SCAN": 0.73, "PBEsol": 0.73, "RPBE": 0.68}, "binding_to_the_vacancy_eV": {"r²SCAN": 0.03, "PBEsol": 0.04, "RPBE": 0.08}, "barrier_of_the_host's_own_atom_eV": {"r²SCAN": 2.12, "PBEsol": 2.13, "RPBE": 1.87}, "vacancy's_formation_energy_with_no_guest_eV": {"r²SCAN": 0.81, "PBEsol": 0.81, "RPBE": 0.8}, "in_r²SCAN": {"with_no_vacancy": {"distance_from_the_site_Å": 0.9, "neighbours": {"Ni": {"count": 6, "shortest_Å": 2.47, "mean_Å": 2.66}, "Ta": {"count": 10, "shortest_Å": 2.87, "mean_Å": 3.3}}, "charge_e": 1.34, "volume_Å³": 13.4, "moment_μB": 0.0}, "at_the_start": {"neighbours": {"Ni": {"count": 5, "shortest_Å": 2.51, "mean_Å": 2.62}, "Ta": {"count": 9, "shortest_Å": 2.88, "mean_Å": 3.22}}, "charge_e": 1.27, "volume_Å³": 14.0, "moment_μB": 0.0, "atoms_near": "Ni -2.10 0.80 1.13; Ni -1.30 1.95 -0.94; Ni -1.12 0.02 -2.35; Ni 1.66 -1.62 -1.22; Ni 2.81 0.35 -0.25; Ta -0.16 1.38 2.52; Ta -0.59 -2.74 -0.75; Ta 1.56 0.98 -2.27; Ta 2.05 -1.78 1.38; Ta -0.64 -2.06 2.24; Ta 1.27 3.01 0.08; Ta 2.60 1.41 2.01; Ta -3.45 0.06 -0.99"}}, "notes_on_the_results": {"doubts": ["At the start, a host atom lies over 1 Å from its place in the hop of the host's own atom."]}}, {"hop": 3, "cell": 2, "between_sites_of": "Ta", "no_barrier": "From both sites the guest relaxed to within 1 Å of one place, so it makes no hop between them.", "no_binding": "The guest's places with and without the vacancy are 1.8 Å apart, so the difference between two sites would count as binding.", "doubts": ["At the start, the guest lies over 1 Å from its place in the hop of the host's own atom."], "substitution_energy_eV": {"r²SCAN": 0.29, "PBEsol": 0.21, "RPBE": 0.2}, "barrier_of_the_host's_own_atom_eV": {"r²SCAN": 0.25, "PBEsol": 0.17, "RPBE": 0.26}, "vacancy's_formation_energy_with_no_guest_eV": {"r²SCAN": 1.51, "PBEsol": 1.63, "RPBE": 1.46}, "in_r²SCAN": {"with_no_vacancy": {"distance_from_the_site_Å": 0.1, "neighbours": {"Ni": {"count": 4, "shortest_Å": 2.52, "mean_Å": 2.71}, "Ta": {"count": 10, "shortest_Å": 2.65, "mean_Å": 3.07}}, "charge_e": 1.14, "volume_Å³": 13.6, "moment_μB": 0.0}, "at_the_start": {"neighbours": {"Ni": {"count": 8, "shortest_Å": 2.58, "mean_Å": 2.92}, "Ta": {"count": 8, "shortest_Å": 2.79, "mean_Å": 3.27}}, "charge_e": 1.39, "volume_Å³": 14.5, "moment_μB": 0.0, "atoms_near": "Ni -2.31 1.05 0.42; Ni 1.83 1.47 1.22; Ta 0.80 -2.61 -0.55; Ni -1.85 0.38 -2.13; Ni 1.87 -0.49 -2.10; Ta -0.46 2.45 1.48; Ni -1.14 2.49 -1.04; Ta -2.11 -1.81 -1.05; Ta 2.64 -0.95 1.24; Ni -1.40 -2.39 1.39; Ni -0.18 -1.23 -2.84; Ta 0.34 1.50 -2.93; Ni 3.17 0.70 -0.72; Ta 1.56 2.84 -0.90"}}}, {"hop": 4, "cell": 3, "between_sites_of": "Ta", "no_barrier": "From both sites the guest relaxed to within 1 Å of one place, so it makes no hop between them.", "no_binding": "The guest's places with and without the vacancy are 2.5 Å apart, so the difference between two sites would count as binding.", "doubts": ["At the start, the guest lies over 1 Å from its place in the hop of the host's own atom."], "substitution_energy_eV": {"r²SCAN": 0.16, "PBEsol": 0.08, "RPBE": 0.09}, "barrier_of_the_host's_own_atom_eV": {"r²SCAN": 0.15, "PBEsol": 0.1, "RPBE": 0.17}, "vacancy's_formation_energy_with_no_guest_eV": {"r²SCAN": 2.99, "PBEsol": 3.06, "RPBE": 2.75}, "in_r²SCAN": {"with_no_vacancy": {"distance_from_the_site_Å": 0.0, "neighbours": {"Ni": {"count": 7, "shortest_Å": 2.53, "mean_Å": 2.85}, "Ta": {"count": 8, "shortest_Å": 2.78, "mean_Å": 3.04}}, "charge_e": 1.24, "volume_Å³": 13.4, "moment_μB": 0.0}, "at_the_start": {"neighbours": {"Ni": {"count": 9, "shortest_Å": 2.64, "mean_Å": 2.82}, "Ta": {"count": 6, "shortest_Å": 3.1, "mean_Å": 3.24}}, "charge_e": 1.6, "volume_Å³": 14.0, "moment_μB": 0.0, "atoms_near": "Ni -1.89 0.65 -1.72; Ni 1.05 2.13 1.18; Ni -0.90 1.15 2.29; Ni 1.91 1.53 -1.22; Ni -1.53 2.30 0.15; Ni 2.02 -1.55 1.14; Ni 0.37 -2.71 -0.54; Ni 0.57 -0.08 -2.91; Ta -0.23 -2.25 2.12; Ta -1.51 -1.74 -2.11; Ta -0.12 2.40 -2.14; Ta 1.40 0.08 2.90; Ni -1.97 -2.63 0.24; Ta 3.28 0.45 0.50; Ta 2.46 -1.91 -1.45"}}}], "run_times": ["r²SCAN relaxations and elastic bands in our DFT code, for a hop into a vacancy, 7 runs (99 atoms): 18 to 48 s each on one H100.", "searches for lower electronic states, and single points in r²SCAN, PBEsol and RPBE, in our DFT code, 6 runs (99 to 100 atoms): 58 to 183 s each on one H200.", "a search for paths on the learned potential PET-MAD-S 1.6, 4 runs (99 atoms): 60 to 166 s each on 4 vCPUs (AMD EPYC).", "searches for lower electronic states, and single points in r²SCAN, PBEsol and RPBE, in our DFT code, 9 runs (99 to 100 atoms): 56 to 71 s each on one H100.", "r²SCAN relaxations in our DFT code, of a guest on the host's site, 4 runs (100 atoms): 258 to 478 s each on 8 vCPUs (AMD EPYC 9755, Intel Xeon 6975P-C).", "r²SCAN relaxations and elastic bands in our DFT code, for a hop into a vacancy (99 atoms): 27 s on one H200.", "r²SCAN relaxation of an element's crystal in our DFT code, 3 runs (1 to 2 atoms): 7 to 12 s each on 8 vCPUs (AMD EPYC).", "PBEsol relaxation of an element's crystal in our DFT code, 3 runs (1 to 2 atoms): 7 to 8 s each on 8 vCPUs (AMD EPYC).", "RPBE relaxation of an element's crystal in our DFT code, 3 runs (1 to 2 atoms): 8 to 9 s each on 8 vCPUs (AMD EPYC)."]}